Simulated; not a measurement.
{"property": "core-level binding energies and their shifts (XPS)", "surface": "amorphous Al₂O₃ with 7.2 OH per nm²", "species": "What this step leaves on the surface.", "step": "First ligand exchange, on amorphous Al₂O₃ with 7.2 OH per nm²: Si₂Cl₆ binds at O–H and loses Cl as HCl", "equation": "O–H* + Si₂Cl₆ → O–Si(SiCl₃)Cl₂* + HCl", "notation": "A star marks what is bound to the surface. SiCl₃ is trichlorosilyl.", "molecules": ["Si₂Cl₆, hexachlorodisilane (HCDS)", "HCl, hydrogen chloride"], "structure_from": "r²SCAN+rVV10 in our DFT code relaxed it, after a search with a learned potential. In that functional the step's energy is -1.28 eV, where a negative one is downhill. That doesn't show that the step occurs, and the product may have lower forms.", "series": ["Core levels after a step on several surfaces: Si₂Cl₆ binds at X–H and loses Cl as HCl, changing the surface"], "slab": "The slab was cut from a glass that the learned potential PET-MAD-S 1.6 quenched from the melt, and that r²SCAN+rVV10 relaxed to zero stress. Its lower part is held, and carries three split water molecules. That potential placed the water, and annealed the slab, and r²SCAN+rVV10 then chose among several forms. Here its cell has 36 Al, 61 O, 13 H, 2 Si and 5 Cl in all, on 1.11 nm², which makes 0.90 of the added species per nm². This is one patch of 1.1 nm² of one glass, whose sites differ from each other and from other patches'. The clean face is metastable, as a rearranged form of a slab of 111 atoms lies about 1.0 eV lower in r²SCAN+rVV10.", "definition": "A binding energy is the energy that takes one electron out of that atom's core shell, with the other electrons relaxed and the nuclei held, as in the main line of an X-ray photoelectron spectrum (XPS). It counts from the clean face's vacuum level, with the substrate's own lines held where they are on the clean face, as spectra are aligned in practice. A measured spectrum counts from the sample's Fermi level, and so lies several eV lower, so it's the distances between the lines here, the substrate's included, that compare with one. A shift is this line less the other, so that a positive one is a higher binding energy. Its initial-state part is the change in the depth of the shell's Kohn–Sham level without a hole, and its final-state part is the rest, which is negative where the hole is better screened. Satellites, multiplets and vibrations are left out.", "method": "Plane-wave PAW DFT in VASP 6.6.1, in r²SCAN, HSE06 and PBEsol, all on that one structure, with a cutoff of 450 eV, real-space projectors, Gaussian smearing of 0.05 eV, the Γ point, and the Coulomb kernel cut off across the vacuum. The PAW files are Al_GW, O, H, Si_GW and Cl_GW. Each energy is the difference of two self-consistent total energies, with and without the hole (ΔSCF). The hole is spherical and has no spin, and the rest of the core is frozen. The runs have no spin. The electron leaves the slab. Our own classical correction turns the thin slab, with a hole in every cell, into a thick solid with one hole. It treats the hole as a charge in a layered dielectric (after Komsa and Pasquarello, Phys. Rev. Lett. 110, 095505, 2013), whose permittivity is the slab's own answer to a field in r²SCAN. With a hole the bands' fillings are held, with few or no empty bands, so VASP's warnings of too few bands and of their order are expected. The energy is minimised until a step gains under 3 meV, or for at most 16 steps (twice, if those still gain over 30), in PBEsol from the ground state's orbitals, and then in each other functional from the last one's. That aims at the state which grows out of the ground state, though where the hole pulls an empty level down, electrons can drift into it. Charges are Bader's, from critic2, and count the hole's own. They're only a rough guide to a shift, since a hole makes its atom's basin swell, and the border between two atoms of one element moves easily. So a species' gain of Bader electrons overstates what the hole draws from the slab, most of all where its atom is bonded to the surface. A bond here is a distance within about 0.4 Å of the sum of two covalent radii. For H that is 0.3 Å, so a line's fragment may be named without an H that bridges to the surface.", "scale": "The calculation gives only differences, so each functional is made to match one measured line of each element, which no shift depends on: Si 2p3/2 at 107.1 eV in SiH4 gas (our estimate from the 107.3 eV that Ozaki et al., 2016 give for Si 2p, which we take for the doublet's centre); Cl 2p3/2 at 207.39 eV in HCl gas (as given by Beach, 1985); O 1s at 539.9 eV in H2O gas (as given by Ozaki et al., 2016); Al 2p3/2 at 72.7 eV from the Fermi level in aluminium (as given by Preobrajenski et al., 2021), with HSE06 made to match r²SCAN on AlCl3 gas instead. ", "known_errors": "Our lab check was on OH, water and small molecules on oxides, half of them on TiO₂. r²SCAN missed 14 measured shifts between two lines of one element in one sample by 0.30 eV on average, or 11% of their mean size (HSE06 by 0.31 eV and PBEsol by 0.29 eV), and by 1.1 at most, and had the right sign in 14 of the 14 of 0.2 eV or more. It missed 4 distances between lines of unlike elements by 0.34 eV on average, or 0.16% (HSE06 by 0.26 eV and PBEsol by 0.53 eV), and by 0.5 at most. That met our own marks. It had no case like this one, with such a species on this sort of substrate, so these values' errors may be larger. The scale of Al is set in a metallic crystal, and carries over to other materials less well. On such scales r²SCAN's binding energies of gases were off from measurements by -0.1 to +0.1 eV for Sn, -1.2 to -0.3 eV for Ti, -1.1 to -0.3 eV for Cr, +0.3 to +0.4 eV for Fe and +0.2 to +0.9 eV for Co (at most 0.3%), and no other element was tested. A distance between such a line and another element's has that error too, and shifts between like compounds should be surer. On the molecules by which we chose the PAW files, r²SCAN's shifts differed on average from those of all-electron PySCF, whose whole core relaxes, by 0.18 eV for Si (7%; 6 molecules; 0.11 eV in the final-state part alone), 0.09 eV for Cl (3%; 7 molecules; 0.03 eV in the final-state part alone), 0.03 eV for O (2%; 8 molecules; 0.05 eV in the final-state part alone) and 0.15 eV for Al (6%; 6 molecules; 0.09 eV in the final-state part alone). In tests on a few insulators and semiconductors, a line moved by 0.03 eV on average and 0.16 at most with the holes twice as far apart, at the same coverage (21 holes, in PBEsol); by 0.03 eV on average and 0.10 at most with a thicker slab (9 holes, in PBEsol); by 0.01 eV on average and 0.08 at most with a finer k-mesh (15 holes, in PBEsol); by 0.03 eV on average and 0.13 at most with a cutoff of 600 eV and exact projectors (9 holes, in r²SCAN). Between our thin slabs of one compound, the distance of the substrate's own lines from each other varies by up to about 0.4 eV (0.7 in SrTiO₃). No shift of a surface species from a free molecule was checked against measurements, and such a one also has the error of the face's vacuum level. The lines are for this coverage, and include the field of the species in the other cells. In three PBEsol tests outside metals, a quarter of the coverage moved a line by 0.14 to 0.37 eV, or 14 to 27% of the species' change to the vacuum level. A line also depends on its structure: bonds 0.02 Å shorter moved one molecule's Hf 4f by 0.22 eV.", "doubts_on_the_structure": ["Each line's atom is described by its bonds in the structure that was used."], "substrate": {"about": "Its own lines are of a hole on one atom near the clean slab's middle, which is only 5 Å under its outermost atoms, moved by their initial-state shifts to the mean of that element's atoms there.", "binding_energy_eV": {"Al 2p3/2": {"r²SCAN": 79.2, "HSE06": 79.16, "PBEsol": 78.93}, "O 1s": {"r²SCAN": 536.03, "HSE06": 535.99, "PBEsol": 536.04}}, "standard_deviation_of_those_atoms'_levels_in_r²SCAN_eV": {"Al": 0.38, "O": 0.44}, "electronic_permittivity_in_the_slab's_middle_in_r²SCAN": 2.8, "change_of_the_vacuum_level_from_the_clean_face's_in_r²SCAN_eV": 0.36}, "lines": [{"line": "Si 2p3/2", "atom": "Si1", "which_is": "Si in Cl5Si2, bonded to 2 Cl and Si, and to O of the surface", "atoms_like_it_with_itself": 1, "bond_lengths_ang": {"Cl": [2.05, 2.07], "Si": [2.35], "surface O": [1.57]}, "height_over_the_clean_face's_outermost_heavy_atom_ang": 0.7, "binding_energy_eV": {"r²SCAN": 107.35, "HSE06": 107.46, "PBEsol": 107.16}, "shifts": [{"from": "free Si2Cl6's Si bonded to 3 Cl and Si", "eV": {"r²SCAN": -1.83, "HSE06": -1.84, "PBEsol": -1.89}, "initial-state_part_in_r²SCAN_eV": -1.21, "final-state_part_in_r²SCAN_eV": -0.62}], "in_r²SCAN": {"bader_charge_without_and_with_the_hole_e": [2.5, 1.72], "species'_gain_of_bader_electrons_with_the_hole": 0.26, "correction_for_the_hole's_images_already_included_eV": 3.11}}, {"line": "Cl 2p3/2", "atom": "Cl2", "which_is": "Cl in Cl5Si2, bonded to Si", "atoms_like_it_with_itself": 5, "bond_lengths_ang": {"Si": [2.04]}, "height_over_the_clean_face's_outermost_heavy_atom_ang": 3.3, "binding_energy_eV": {"r²SCAN": 205.28, "HSE06": 205.29, "PBEsol": 205.18}, "shifts": [{"from": "free Si2Cl6's Cl bonded to Si", "eV": {"r²SCAN": -1.17, "HSE06": -1.17, "PBEsol": -1.24}, "initial-state_part_in_r²SCAN_eV": -0.49, "final-state_part_in_r²SCAN_eV": -0.68}], "in_r²SCAN": {"bader_charge_without_and_with_the_hole_e": [-0.74, 0.03], "species'_gain_of_bader_electrons_with_the_hole": 0.09, "range_of_the_like_atoms'_initial-state_shifts_from_this_one_eV": [-0.23, 0.08], "correction_for_the_hole's_images_already_included_eV": 3.33}}, {"line": "Si 2p3/2", "atom": "Si3", "which_is": "Si in Cl5Si2, bonded to 3 Cl and Si", "atoms_like_it_with_itself": 1, "bond_lengths_ang": {"Cl": [2.04, 2.05, 2.05], "Si": [2.35]}, "height_over_the_clean_face's_outermost_heavy_atom_ang": 1.3, "binding_energy_eV": {"r²SCAN": 107.98, "HSE06": 108.1, "PBEsol": 107.78}, "shifts": [{"from": "free Si2Cl6's Si bonded to 3 Cl and Si", "eV": {"r²SCAN": -1.2, "HSE06": -1.2, "PBEsol": -1.27}, "initial-state_part_in_r²SCAN_eV": -0.47, "final-state_part_in_r²SCAN_eV": -0.73}], "in_r²SCAN": {"bader_charge_without_and_with_the_hole_e": [1.97, 1.36], "species'_gain_of_bader_electrons_with_the_hole": 0.1, "correction_for_the_hole's_images_already_included_eV": 3.18}}, {"line": "O 1s", "atom": "O4", "which_is": "surface O bonded to Al, and to Si of the species", "atoms_like_it_with_itself": 1, "bond_lengths_ang": {"Al": [1.76], "species Si": [1.57]}, "height_over_the_clean_face's_outermost_heavy_atom_ang": 0.0, "binding_energy_eV": {"r²SCAN": 536.2, "HSE06": 536.15, "PBEsol": 536.2}, "shifts": [{"from": "the substrate's own line", "eV": {"r²SCAN": 0.16, "HSE06": 0.16, "PBEsol": 0.16}, "initial-state_part_in_r²SCAN_eV": 0.02, "final-state_part_in_r²SCAN_eV": 0.14}], "in_r²SCAN": {"bader_charge_without_and_with_the_hole_e": [-1.6, -0.9], "correction_for_the_hole's_images_already_included_eV": 3.04}}, {"line": "O 1s", "atom": "O5", "which_is": "surface O bonded to H and 2 Al", "atoms_like_it_with_itself": 1, "bond_lengths_ang": {"H": [1.03], "Al": [1.78, 1.8]}, "hydrogen_bonds": ["donated to O, 1.54 Å from the H"], "height_over_the_clean_face's_outermost_heavy_atom_ang": -2.5, "binding_energy_eV": {"r²SCAN": 537.66, "HSE06": 537.64, "PBEsol": 537.55}, "shifts": [{"from": "the substrate's own line", "eV": {"r²SCAN": 1.63, "HSE06": 1.65, "PBEsol": 1.51}, "initial-state_part_in_r²SCAN_eV": 1.24, "final-state_part_in_r²SCAN_eV": 0.39}], "in_r²SCAN": {"bader_charge_without_and_with_the_hole_e": [-1.57, -0.91], "correction_for_the_hole's_images_already_included_eV": 2.81}}, {"line": "O 1s", "atom": "O6", "which_is": "surface O bonded to 3 Al", "atoms_like_it_with_itself": 1, "bond_lengths_ang": {"Al": [1.79, 1.8, 1.96]}, "hydrogen_bonds": ["accepted from O, 1.54 Å from the H"], "height_over_the_clean_face's_outermost_heavy_atom_ang": -2.9, "binding_energy_eV": {"r²SCAN": 535.95, "HSE06": 535.91, "PBEsol": 536.01}, "shifts": [{"from": "the substrate's own line", "eV": {"r²SCAN": -0.08, "HSE06": -0.08, "PBEsol": -0.03}, "initial-state_part_in_r²SCAN_eV": -0.1, "final-state_part_in_r²SCAN_eV": 0.02}], "in_r²SCAN": {"bader_charge_without_and_with_the_hole_e": [-1.63, -0.93], "correction_for_the_hole's_images_already_included_eV": 2.8}}], "agreement_of_the_functionals": {"shifts_whose_sign_they_agree_on": 5, "shifts_whose_sign_they_disagree_on": 0, "other_shifts_within_0.1_eV_of_zero_in_one_or_more": 1, "their_mean_span": "0.06 eV, or 6% of the shifts' mean size"}, "clean_face's_top_atoms'_binding_energies_in_r²SCAN_eV": ["O bonded to H and 2 Al, 1.3 Å deep: 537.32", "O bonded to H and 2 Al, 2.4 Å deep: 537.54", "O bonded to H and Al, 0.0 Å deep: 536.31", "O bonded to H and Al, 0.5 Å deep: 537.19", "O bonded to H and 3 Al, 2.9 Å deep: 537.35", "O bonded to 3 Al, 2.8 Å deep: 535.97", "O bonded to 3 Al, 2.8 Å deep: 536.76", "O bonded to 2 Al, 2.5 Å deep: 535.84"], "structure": {"about": "In Å, with z along the outward normal. The atoms with lines are numbered, and the rest of the species and the slab's nearest atoms follow.", "cell_ang": [[10.363, 0.0, 0.0], [-0.074, 10.699, 0.0], [0.0, 0.0, 25.0]], "atoms": ["Si1 0.00 0.00 0.00", "Cl2 1.47 2.08 2.61", "Si3 1.35 1.83 0.59", "O4 -1.32 0.45 -0.72", "O5 1.51 1.58 -3.17", "O6 -0.85 0.76 -3.59", "Cl 3.25 1.68 -0.16", "Cl 0.50 3.52 -0.21", "Cl 1.13 -1.19 -1.25", "Cl -0.39 -1.11 1.68", "H 0.55 1.21 -3.15", "Al -2.21 0.39 -2.23", "Al 1.20 3.27 -3.67", "Al -1.72 2.23 -4.14", "Al -0.67 -0.91 -4.24", "Al 2.45 0.41 -4.15", "O -2.00 -1.29 -3.02", "O -2.78 2.04 -2.62", "O -0.50 3.40 -3.43", "H 3.03 -2.86 -2.09", "H 2.10 -5.03 -0.70", "O 1.24 -0.69 -4.68", "O 3.43 1.47 -5.15", "O -1.68 -0.82 -5.76", "O -3.79 -0.53 -1.64", "O 1.42 3.52 -5.40", "O -1.35 2.42 -6.01", "O 2.45 4.41 -3.10", "O 2.97 -2.88 -3.06", "O 4.01 -0.22 -3.47", "O -3.81 0.98 -4.78", "H -4.44 -0.24 -1.00", "O 2.10 -4.27 -1.28", "H -0.11 -4.47 -1.88"]}, "run_times": ["the ground state of a slab in VASP, in PBEsol and then r²SCAN and then HSE06, with its answer to a field (117 atoms): 856 s on 16 vCPUs (Intel Xeon).", "a core hole of a slab in VASP, in PBEsol and then r²SCAN and then HSE06, 6 runs (117 atoms): 397 to 627 s each on 16 vCPUs (AMD EPYC, Intel Xeon)."]}